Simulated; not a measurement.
{"about": "The threshold displacement energy is the least kinetic energy that one atom of a crystal has to be given for a defect to be left behind. It decides which ions and electrons damage the crystal in plasma etching, ion implantation and electron microscopy, and it depends strongly on the direction of the kick.", "case": "Al, bonded to 6 F, in AlF3 (α-AlF₃ structure), kicked in one direction (about 3° off [1 0 −1 0], 40° from pointing at a bonded neighbour)", "series": ["Displacing Al, bonded to 6 F, in AlF3 (α-AlF₃ structure), as the kick's direction (indexed in hexagonal axes) changes", "Displacing an atom A, bonded to 6 X, in crystals AX3 of the α-AlF₃ structure, with the kick's direction fixed (about 3° off [1 0 −1 0], 40° from pointing at a bonded neighbour), as the crystal changes"], "method": "Born–Oppenheimer molecular dynamics in r²SCAN, in VASP (plane waves to 450 eV, the PAW files Al_GW, F_GW_new, the Γ point alone, no spin, and Gaussian smearing of 0.1 eV), in a cell of 176 atoms at the lattice constants of r²SCAN. One atom of the relaxed crystal is given the kick, and our own velocity Verlet integrator moves the atoms on VASP's forces. Friction on the half of the atoms that lie farthest from the kick stands in for the rest of the crystal. A trajectory ends once every atom is back on a site of its own element, though not necessarily its first one, or once the damage has stopped changing. What is left is then relaxed, and counts as damage if an atom is still out of place and the cell lies over 0.5 eV above the perfect one. The kick is raised in strides of 20%, or more while no atom gets far, and the first stride that leaves damage is halved. Where an atom first went over 1.8 bonds and came back, at under two thirds of the threshold, the kicks 9.5% on either side are tried too.", "limits": "The nuclei are classical and start at rest, with no thermal or zero-point motion, which would blur the threshold. The electrons stay in their lowest state without spin, so excited states and doping play no part. The cell as a whole is neutral, though a vacancy and an interstitial in it can take opposite charges. Damage counts as lasting if it's still there at the end, however small the barrier to its healing, so much of it may not survive at room temperature. A stronger kick doesn't always leave more damage, and a narrow window of damage can be missed between the kicks that were tried, or below them.", "tests_of_the_method": "The cell's size, the friction and the rules for ending a trajectory were tested without DFT, on 180 thresholds in eight classical models of Si, diamond, SiC, GaN, CdTe, quartz and MgO, against longer runs in cells of about 4,000 atoms with no friction, and with the damage relaxed in both. Of the thresholds for any damage, 60% were the same and 86% within 20%, but 8% differed by over a factor of 1.5, and those for a vacancy and an interstitial did about as well. In the same models a search in steps of 9.5% found a lower window of damage in a tenth of the cases, a median 30% lower. The PAW files' errors at short range are from two free atoms' energy in r²SCAN, in VASP at 400 eV, less that with all electrons, in PySCF. Of 24 relaxed vacancy–interstitial pairs that were drawn at random (in Al2O3, AlN, GaAs, Ge, MgO, Si3N4, SiC, SiGe, SiO2), and run for 0.5 ps at about 250 K, 24 lasted. ", "lab_check": "In crystals of this sort these thresholds haven't been checked against measurements. In oxides, the same method's least thresholds for O came out 60% and 72% under two measured ones.", "crystal_in_r²SCAN": {"name": "AlF3 (α-AlF₃ structure)", "axes_in_which_directions_are_indexed_Å": {"a": [4.844, 0.0, 0.0], "b": [-2.422, 4.195, 0.0], "c": [0.0, 0.0, 12.475]}, "volume_per_atom_Å³": 10.56, "masses_Da": {"Al": 26.98, "F": 19.0}, "shortest_distance_between_the_supercell's_images_Å": 12.9, "the_struck_atom's_bonds_Å": {"F": [1.8, 1.8, 1.8, 1.8, 1.8, 1.8]}, "the_struck_atom's_Bader_charge": 2.58, "mean_Bader_charges": {"Al": 2.58, "F": -0.86}}, "direction": {"name": "about 3° off [1 0 −1 0], 40° from pointing at a bonded neighbour", "unit_vector": [0.841, 0.541, -0.021], "atoms_near_its_line": [{"element": "F", "ahead_Å": 0.22, "aside_Å": 1.79}, {"element": "F", "ahead_Å": 1.11, "aside_Å": 1.42}, {"element": "F", "ahead_Å": 1.4, "aside_Å": 1.13}, {"element": "F", "ahead_Å": 3.19, "aside_Å": 1.61}, {"element": "F", "ahead_Å": 3.85, "aside_Å": 1.51}, {"element": "F", "ahead_Å": 4.53, "aside_Å": 1.37}]}, "threshold_displacement_energy_in_r²SCAN": {"for_any_lasting_damage": {"eV": 77.5, "between_eV": [74.0, 81.0]}, "for_a_vacancy_and_an_interstitial": {"eV": 77.5, "between_eV": [74.0, 81.0]}, "about": "Each is the middle of the two kicks that it lies between. The second needs an empty site: one that is left over when as many sites as possible are each given an atom of their own, within 0.8 of their shortest bond, or 0.65 for an atom of another element that has a nearer site. In this open network, an atom with up to four neighbours also fills its first site while it keeps half of them, and has no bond to its own element. And a left-over site with up to four neighbours counts as empty only if the changes in all the atoms' coordination numbers, taken without sign and with 2 more for each bond between anions, add up to more than its own number of neighbours. Otherwise the network is taken to have only switched bonds. The second is usually sought up to three times the first, or 153 eV. The first also counts switched bonds and swapped atoms, if they cost over 0.5 eV. Either counts damage among any of the crystal's elements, and not only the struck one."}, "kicks_tried_in_r²SCAN": [{"kick_eV": 11.9, "outcome": "no damage: the crystal healed", "farthest_move_of_the_struck_atom_Å": 1.37, "most_kinetic_energy_of_another_atom_eV": 2.4, "fs": 111, "steps": 38, "drift_in_energy_as_percent_of_the_kick": 0.7}, {"kick_eV": 14.3, "outcome": "no damage: the crystal healed", "farthest_move_of_the_struck_atom_Å": 1.93, "most_kinetic_energy_of_another_atom_eV": 2.9, "fs": 177, "steps": 59, "drift_in_energy_as_percent_of_the_kick": 0.8}, {"kick_eV": 17.2, "outcome": "no damage: the crystal healed", "farthest_move_of_the_struck_atom_Å": 2.46, "most_kinetic_energy_of_another_atom_eV": 3.3, "fs": 185, "steps": 66, "drift_in_energy_as_percent_of_the_kick": 0.5}, {"kick_eV": 20.6, "outcome": "no damage: the crystal healed", "farthest_move_of_the_struck_atom_Å": 2.72, "most_kinetic_energy_of_another_atom_eV": 3.8, "fs": 239, "steps": 85, "drift_in_energy_as_percent_of_the_kick": 1.1}, {"kick_eV": 24.8, "outcome": "no damage: the crystal healed", "farthest_move_of_the_struck_atom_Å": 3.23, "most_kinetic_energy_of_another_atom_eV": 4.3, "fs": 283, "steps": 101, "drift_in_energy_as_percent_of_the_kick": 0.5}, {"kick_eV": 27.1, "outcome": "no damage: the crystal healed", "farthest_move_of_the_struck_atom_Å": 3.42, "most_kinetic_energy_of_another_atom_eV": 4.6, "fs": 288, "steps": 106, "drift_in_energy_as_percent_of_the_kick": -0.2}, {"kick_eV": 29.7, "outcome": "no damage: the crystal healed", "farthest_move_of_the_struck_atom_Å": 3.76, "most_kinetic_energy_of_another_atom_eV": 4.8, "fs": 410, "steps": 137, "drift_in_energy_as_percent_of_the_kick": 0.1}, {"kick_eV": 32.6, "outcome": "no damage: the crystal healed", "farthest_move_of_the_struck_atom_Å": 4.03, "most_kinetic_energy_of_another_atom_eV": 5.1, "fs": 279, "steps": 110, "drift_in_energy_as_percent_of_the_kick": 0.1}, {"kick_eV": 35.7, "outcome": "no damage: the crystal healed", "farthest_move_of_the_struck_atom_Å": 4.26, "most_kinetic_energy_of_another_atom_eV": 5.3, "fs": 375, "steps": 144, "drift_in_energy_as_percent_of_the_kick": 0.0}, {"kick_eV": 42.8, "outcome": "no damage: the crystal healed", "farthest_move_of_the_struck_atom_Å": 4.83, "most_kinetic_energy_of_another_atom_eV": 6.1, "fs": 379, "steps": 153, "drift_in_energy_as_percent_of_the_kick": 0.1}, {"kick_eV": 51.4, "outcome": "no damage: the crystal healed as it was relaxed, after 4 F atoms had changed places", "farthest_move_of_the_struck_atom_Å": 5.71, "most_kinetic_energy_of_another_atom_eV": 9.3, "fs": 552, "steps": 189, "drift_in_energy_as_percent_of_the_kick": -0.1}, {"kick_eV": 61.6, "outcome": "no damage: the crystal healed as it was relaxed, after 2 Al and 6 F atoms had changed places", "farthest_move_of_the_struck_atom_Å": 6.39, "most_kinetic_energy_of_another_atom_eV": 12.6, "fs": 499, "steps": 182, "drift_in_energy_as_percent_of_the_kick": -0.2}, {"kick_eV": 74.0, "outcome": "no damage: the crystal healed as it was relaxed, after 2 Al and 6 F atoms had changed places", "farthest_move_of_the_struck_atom_Å": 6.6, "most_kinetic_energy_of_another_atom_eV": 15.6, "fs": 767, "steps": 264, "drift_in_energy_as_percent_of_the_kick": -0.3}, {"kick_eV": 81.0, "outcome": "damage (empty sites: 2 Al; atoms between sites or sharing one: 3 Al and 3 F; atoms that are shifted, but keep their neighbours: 2 F)", "farthest_move_of_the_struck_atom_Å": 6.61, "most_kinetic_energy_of_another_atom_eV": 16.8, "stored_energy_eV": 7.59, "fs": 704, "steps": 257, "drift_in_energy_as_percent_of_the_kick": -0.5}, {"kick_eV": 88.7, "outcome": "damage (empty sites: 2 Al and 1 F; atoms between sites or sharing one: 3 Al and 4 F)", "farthest_move_of_the_struck_atom_Å": 6.89, "most_kinetic_energy_of_another_atom_eV": 22.0, "stored_energy_eV": 11.89, "fs": 725, "steps": 268, "drift_in_energy_as_percent_of_the_kick": -0.4}], "course_of_the_weakest_damaging_kick_in_r²SCAN": {"kick_eV": 81.0, "columns": ["fs", "the struck atom's distance from its site, Å", "its kinetic energy, eV", "the cell's potential energy, eV"], "rows": [[3.28, 0.78, 72.31, 8.39], [4.72, 1.1, 65.56, 13.51], [7.28, 1.64, 62.15, 11.84], [11.01, 2.41, 59.45, 13.8], [15.95, 3.4, 52.77, 20.45], [23.67, 4.56, 28.39, 24.59], [36.15, 5.99, 21.62, 34.49], [53.98, 6.29, 0.88, 48.62], [80.65, 6.61, 0.22, 50.28], [121.65, 6.12, 1.38, 43.2], [182.99, 5.9, 1.31, 37.84], [269.62, 4.87, 0.05, 31.69], [408.01, 4.96, 0.09, 24.09], [610.06, 4.39, 0.18, 16.88]], "highest_potential_energy": {"eV": 50.31, "as_percent_of_the_kick": 62, "fs": 78.1, "the_struck_atom's_distance_from_its_site_Å": 6.61}, "most_kinetic_energy_of_another_atom": {"element": "F", "eV": 16.8, "fs": 22.9}, "closest_approaches_Å": {"Al–Al": 2.15, "Al–F": 1.13, "F–F": 1.61}, "error_of_the_PAW_files_for_two_free_atoms_that_close_as_percent_of_the_kick": {"Al–F": -0.6}}, "what_it_leaves_in_r²SCAN": {"kick_eV": 81.0, "the_struck_atom_ends": "sharing a site of F with an atom of F, 4.4 Å from its start", "empty_sites": [{"element": "Al", "from_the_struck_atom's_site_Å": 0.0}, {"element": "Al", "from_the_struck_atom's_site_Å": 3.48}], "atoms_out_of_place": 8, "the_six_that_moved_most": [{"atom": "the struck Al (number 0)", "moved_Å": 4.37, "nearest_site": "F", "from_that_site_Å": 1.4, "from_the_nearest_empty_site_or_its_periodic_image_Å": 1.75, "shares_that_site_with_number": 51, "neighbours_Å": [["F", 1.71], ["F", 1.74], ["F", 1.8], ["F", 1.83], ["F", 1.88], ["F", 1.92], ["Al", 2.99]]}, {"atom": "another F (number 51)", "moved_Å": 2.2, "nearest_site": "F", "from_that_site_Å": 0.73, "from_the_nearest_empty_site_or_its_periodic_image_Å": 2.36, "shares_that_site_with_number": 0, "neighbours_Å": [["Al", 1.74], ["Al", 1.75]]}, {"atom": "another Al (number 57)", "moved_Å": 1.91, "nearest_site": "F", "from_that_site_Å": 0.97, "from_the_nearest_empty_site_or_its_periodic_image_Å": 1.91, "shares_that_site_with_number": 3, "neighbours_Å": [["F", 1.72], ["F", 1.75], ["F", 1.79], ["F", 1.8], ["F", 1.84]]}, {"atom": "another F (number 5)", "moved_Å": 1.43, "nearest_site": "F", "from_that_site_Å": 1.18, "from_the_nearest_empty_site_or_its_periodic_image_Å": 3.0, "neighbours_Å": [["Al", 1.79], ["Al", 1.85]]}, {"atom": "another F (number 54)", "moved_Å": 1.22, "nearest_site": "F", "from_that_site_Å": 1.22, "from_the_nearest_empty_site_or_its_periodic_image_Å": 5.0, "neighbours_Å": [["Al", 1.7], ["Al", 2.01]], "note": "It keeps the neighbours that it started with."}, {"atom": "another F (number 3)", "moved_Å": 1.09, "nearest_site": "F", "from_that_site_Å": 1.09, "from_the_nearest_empty_site_or_its_periodic_image_Å": 1.31, "shares_that_site_with_number": 57, "neighbours_Å": [["Al", 1.72], ["Al", 1.92]]}], "atoms_that_took_a_like_atom's_site": 3, "stored_energy_eV": 7.59, "stored_as_percent_of_the_kick": 9}, "energies_by_method": {"about": "Single points in VASP, without spin, on the r²SCAN structures from the kick of 81.0 eV, each less the perfect cell's energy in the same method. They show how far the methods agree on the energies behind the threshold, and aren't thresholds themselves.", "potential_energy_of_its_highest_frame": {"r²SCAN": {"eV": 50.32}, "PBEsol": {"eV": 47.64, "percent_over_r²SCAN": -5.3}, "RPBE": {"eV": 48.13, "percent_over_r²SCAN": -4.3}, "HSE06": {"eV": 50.65, "percent_over_r²SCAN": 0.7}, "with_other_settings": {"r²SCAN on four k-points": {"eV": 50.32, "percent_over_r²SCAN": 0.0}}, "the_methods_agree_on_its_sign": true}, "energy_stored_in_the_relaxed_damage": {"r²SCAN": {"eV": 7.59}, "PBEsol": {"eV": 7.25, "percent_over_r²SCAN": -4.4}, "RPBE": {"eV": 7.52, "percent_over_r²SCAN": -0.9}, "HSE06": {"eV": 7.71, "percent_over_r²SCAN": 1.6}, "with_other_settings": {"r²SCAN on four k-points": {"eV": 7.59, "percent_over_r²SCAN": 0.0}}, "the_methods_agree_on_its_sign": true}, "spin": "In r²SCAN, a start from parallel moments on the atoms around the damage finds no lower state with spin."}, "projectiles_from_r²SCAN's_threshold_for_any_damage": {"about": "The least energy with which each could hand a free atom of this element 77.5 eV, in one head-on collision. These aren't a real ion's thresholds: it loses energy on its way in and pushes on several atoms at once, but in a compound can hand on more by way of another element's atom.", "ions_eV": {"H": 558.0, "He": 172.0, "B": 94.9, "F": 79.9, "Ar": 80.5, "As": 99.5, "Xe": 137.0}, "electron_keV": 600.0}, "doubts": ["Some of these results are doubtful; see the notes after them."], "structures": {"about": "Lengths are in Å, positions are Cartesian, and atoms are counted from 0.", "primitive_cell": {"symbols": ["Al", "Al", "F", "F", "F", "F", "F", "F"], "cell": [[2.422, 1.3984, 4.1584], [-2.422, 1.3984, 4.1584], [0.0, -2.7967, 4.1584]], "positions": [[0.0, 0.0, 6.2376], [0.0, 0.0, 0.0], [-0.4481, -1.3984, 5.198], [1.435, 0.3111, 5.198], [-0.987, 1.0872, 5.198], [0.4481, 1.3984, 7.2772], [-1.435, -0.3111, 7.2772], [0.987, -1.0872, 7.2772]]}, "struck_atom_of_the_primitive_cell": 0, "supercell_in_primitive_vectors": [[0, 3, -2], [-2, 0, 3], [2, 1, 0]], "struck_atom_of_the_supercell": {"number": 0, "starts_at": [-4.844, -2.797, 10.396]}, "supercell_after_the_kick_of_81.0_eV": {"symbols": ["Al", "Al", "F", "F", "F", "F", "F", "F", "Al", "Al", "F", "F", "F", "F", "F", "F", "Al", "Al", "F", "F", "F", "F", "F", "F", "Al", "Al", "F", "F", "F", "F", "F", "F", "Al", "Al", "F", "F", "F", "F", "F", "F", "Al", "Al", "F", "F", "F", "F", "F", "F", "Al", "Al", "F", "F", "F", "F", "F", "F", "Al", "Al", "F", "F", "F", "F", "F", "F", "Al", "Al", "F", "F", "F", "F", "F", "F", "Al", "Al", "F", "F", "F", "F", "F", "F", "Al", "Al", "F", "F", "F", "F", "F", "F", "Al", "Al", "F", "F", "F", "F", "F", "F", "Al", "Al", "F", "F", "F", "F", "F", "F", "Al", "Al", "F", "F", "F", "F", "F", "F", "Al", "Al", "F", "F", "F", "F", "F", "F", "Al", "Al", "F", "F", "F", "F", "F", "F", "Al", "Al", "F", "F", "F", "F", "F", "F", "Al", "Al", "F", "F", "F", "F", "F", "F", "Al", "Al", "F", "F", "F", "F", "F", "F", "Al", "Al", "F", "F", "F", "F", "F", "F", "Al", "Al", "F", "F", "F", "F", "F", "F", "Al", "Al", "F", "F", "F", "F", "F", "F"], "cell": [[-7.2661, 9.7886, 4.1584], [-4.8441, -11.1869, 4.1584], [2.422, 4.1951, 12.4751]], "positions": [[-1.49, -0.24, 9.24], [-4.86, -2.79, 4.16], [-4.81, -3.92, 8.88], [-2.81, -1.59, 9.56], [-5.6, -1.63, 9.15], [-3.91, -0.07, 11.24], [-6.4, -3.06, 11.46], [-3.66, -3.76, 11.23], [-4.84, -5.63, 14.5], [-4.82, -5.65, 8.26], [-5.26, -7.12, 13.53], [-3.46, -5.25, 13.42], [-5.88, -4.56, 13.55], [-4.43, -4.25, 15.6], [-6.27, -6.07, 15.55], [-3.83, -6.71, 15.55], [-7.27, -1.41, 14.54], [-7.25, -1.4, 8.31], [-7.77, -2.81, 13.58], [-5.82, -1.11, 13.47], [-8.24, -0.31, 13.5], [-6.8, 0.01, 15.57], [-8.68, -1.67, 15.63], [-6.27, -2.48, 15.6], [-9.66, 2.81, 14.53], [-9.7, 2.78, 8.25], [-10.11, 1.39, 13.5], [-8.22, 3.12, 13.5], [-10.63, 3.87, 13.42], [-9.18, 4.19, 15.55], [-11.1, 2.51, 15.55], [-8.68, 1.7, 15.58], [-9.65, -0.02, 18.7], [-9.68, -0.02, 12.46], [-10.12, -1.44, 17.69], [-8.21, 0.26, 17.67], [-10.57, 1.09, 17.61], [-9.22, 1.36, 19.75], [-12.78, 0.0, 17.52], [-8.7, -1.12, 19.76], [0.06, 0.0, 6.24], [0.01, -0.03, -0.02], [-0.49, -1.35, 5.22], [1.46, 0.26, 5.16], [-0.99, 1.07, 5.23], [0.6, 1.44, 7.15], [-1.33, -0.27, 7.45], [1.05, -1.1, 7.28], [-3.35, 1.61, 10.68], [-2.42, 1.36, 4.18], [-1.33, 0.04, 11.1], [-2.94, 0.71, 9.23], [-3.6, 2.86, 9.47], [-2.15, 2.58, 11.51], [-4.58, 2.0, 11.79], [0.98, 1.08, 11.37], [-2.46, -1.38, 14.52], [-4.04, -2.37, 8.63], [-2.87, -2.73, 13.45], [-1.05, -1.01, 13.43], [-3.5, -0.18, 13.59], [-2.0, -0.01, 15.6], [-3.87, -1.74, 15.58], [-1.45, -2.48, 15.54], [-2.44, -4.26, 18.7], [-2.46, -4.14, 12.35], [-2.87, -5.62, 17.64], [-1.0, -3.82, 17.7], [-3.4, -3.13, 17.68], [-2.08, -2.98, 19.88], [-3.89, -4.62, 19.7], [-1.44, -5.36, 19.72], [-4.85, 5.64, 10.37], [-4.83, 5.6, 4.17], [-5.46, 4.31, 9.29], [-3.45, 5.91, 9.32], [-5.85, 6.77, 9.38], [-4.34, 7.01, 11.42], [-6.26, 5.31, 11.45], [-3.87, 4.53, 11.44], [-4.88, 2.85, 14.66], [-4.95, 2.91, 8.28], [-5.51, 1.39, 13.82], [-3.42, 3.14, 13.63], [-5.83, 3.9, 13.54], [-4.32, 4.21, 15.67], [-6.3, 2.61, 15.73], [-3.9, 1.72, 15.65], [-4.86, -0.02, 18.72], [-5.0, 0.22, 12.63], [-5.27, -1.42, 17.68], [-3.41, 0.32, 17.7], [-5.82, 1.07, 17.67], [-4.38, 1.4, 19.74], [-6.3, -0.31, 19.74], [-3.92, -1.1, 19.81], [-4.83, -2.78, 22.9], [-4.84, -2.83, 16.63], [-5.21, -4.17, 21.82], [-3.38, -2.32, 21.93], [-5.82, -1.7, 21.84], [-4.43, -1.44, 23.97], [-6.33, -3.12, 23.85], [-3.84, -3.93, 23.93], [-7.07, 6.94, 14.6], [-7.29, 7.04, 8.34], [-7.66, 5.65, 13.5], [-5.6, 7.18, 13.57], [-7.7, 8.21, 13.51], [-6.6, 8.32, 15.69], [-8.53, 6.74, 15.6], [-6.21, 5.78, 15.61], [-7.3, 4.18, 18.69], [-7.26, 4.23, 12.47], [-7.74, 2.75, 17.72], [-5.81, 4.52, 17.71], [-8.3, 5.26, 17.64], [-6.86, 5.57, 19.73], [-8.71, 3.87, 19.75], [-6.3, 3.1, 19.77], [-7.25, 1.39, 22.87], [-7.27, 1.39, 16.64], [-7.71, 0.02, 21.81], [-5.78, 1.71, 21.84], [-8.24, 2.47, 21.82], [-6.79, 2.79, 23.89], [-8.75, 1.1, 23.88], [-6.37, 0.27, 23.93], [-0.02, 2.76, 14.53], [0.09, 2.76, 8.26], [-0.48, 1.39, 13.4], [1.43, 3.09, 13.51], [-1.0, 3.84, 13.48], [0.39, 4.13, 15.63], [-1.46, 2.44, 15.55], [0.95, 1.68, 15.6], [-0.06, -0.04, 18.7], [0.03, -0.03, 12.41], [-0.29, -1.34, 17.5], [1.41, 0.49, 17.84], [-1.01, 1.12, 17.69], [-0.25, 1.1, 20.11], [-1.55, -0.73, 19.35], [0.98, -1.04, 19.76], [-2.4, 6.99, 14.58], [-2.41, 7.06, 8.27], [-2.84, 5.61, 13.51], [-0.95, 7.28, 13.55], [-3.31, 8.11, 13.51], [-1.95, 8.38, 15.64], [-3.84, 6.69, 15.6], [-1.46, 5.87, 15.65], [-2.47, 4.23, 18.73], [-2.46, 4.18, 12.5], [-2.87, 2.84, 17.64], [-0.97, 4.52, 17.78], [-3.37, 5.36, 17.7], [-2.04, 5.62, 19.81], [-3.95, 3.94, 19.69], [-1.63, 3.04, 19.79], [-4.88, 8.43, 18.69], [-4.77, 8.37, 12.48], [-5.29, 7.03, 17.63], [-3.41, 8.74, 17.71], [-5.84, 9.55, 17.68], [-4.47, 9.78, 19.82], [-6.32, 8.04, 19.64], [-3.94, 7.3, 19.73], [-4.89, 5.61, 22.87], [-4.81, 5.61, 16.68], [-5.22, 4.17, 21.85], [-3.39, 5.94, 21.88], [-5.82, 6.64, 21.75], [-4.49, 7.04, 23.87], [-6.34, 5.29, 23.86], [-3.96, 4.53, 23.98]]}}, "notes_on_the_results": {"doubts": ["At 81.0 eV one of the 2 sites that count as empty has an Al atom about a bond away on either side, so it could be read as a split interstitial, with one vacancy fewer."]}, "run_times": ["r²SCAN relaxation of the crystal's own cell in VASP (8 atoms): 369 s on 16 vCPUs (Intel Xeon).", "r²SCAN relaxation in VASP (176 atoms): 437 s on 32 vCPUs (Intel Xeon).", "a leg of a r²SCAN trajectory in VASP, 44 runs (176 atoms): 402 to 3,763 s each on 32 vCPUs (AMD EPYC, Intel Xeon).", "r²SCAN relaxation after a trajectory, in VASP, 6 runs (176 atoms): 981 to 5,486 s each on 32 vCPUs (AMD EPYC, Intel Xeon).", "single points in VASP (r²SCAN, PBEsol, RPBE), 3 runs (176 atoms): 213 to 272 s each on 32 vCPUs (AMD EPYC, Intel Xeon).", "single point in VASP (r²SCAN), 4 runs (176 atoms): 392 to 819 s each on 32 vCPUs (AMD EPYC).", "single points in VASP (r²SCAN, HSE06), 3 runs (176 atoms): 1,335 to 1,565 s each on 32 vCPUs (AMD EPYC, Intel Xeon).", "r²SCAN single point in VASP, with Bader's charges by critic2 (176 atoms): 209 s on 32 vCPUs (AMD EPYC)."]}